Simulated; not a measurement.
{"formula": "YBiO2S", "space_group": "P2_1/m", "property": "Bader charges", "method": {"name": "r²SCAN, with Bader's analysis of the density", "program": "our DFT code", "known_error": "In our tests on over 100 crystals, our DFT code's and VASP's mean charges of an element differed by 0.01 e in the median, and by about 0.3 e at most, in perchlorates, where our DFT code's match a calculation with all the electrons."}, "notes": ["Sites are numbered by element in the order of the structure's list, and are given only where an element's atoms differ by 0.05 e or more.", "A Bader charge is not an oxidation state: in a salt it's usually smaller, and in an alloy it also counts how the atoms share the space.", "Our own script averages the atoms' charges, and gives any maximum of the density on a bond between two like atoms of a non-metal or metalloid to those atoms.", "The values leave out spin–orbit coupling.", "The remaining notes are on the crystal's structure and ground state.", "Without spin–orbit coupling, the gap in r²SCAN of a compound of Pb, Bi or Po can be far wider than the real one, as it is in PbTe and Bi₂Te₃.", "With spin–orbit coupling a gap in r²SCAN is usually too narrow, so it needn't be nearer the real one than the gap without."], "values": {"mean_charges_e": {"Y": 2.18, "Bi": 1.83, "O": -1.33, "S": -1.35}, "charges_of_unlike_sites_e": {"O1": -1.37, "O2": -1.29}, "mean_basin_volumes_Å3": {"Y": 13.3, "Bi": 20.7, "O": 13.4, "S": 31.2}}, "structure": {"cell": {"a": 6.327, "b": 3.95, "c": 7.644, "beta": 105.76}, "sites": [["Y", "2e", 0.1957, 0.25, 0.4294], ["Bi", "2e", 0.1942, 0.25, 0.9095], ["O", "2e", 0.982, 0.25, 0.6301], ["O", "2e", 0.9947, 0.25, 0.119], ["S", "2e", 0.5609, 0.25, 0.3005]], "relaxed_in": "r²SCAN", "starting_structure": "a calculated one from the Alexandria database"}, "ground_state": {"method": "r²SCAN", "program": "our DFT code", "energy_above_hull_meV_per_atom": 50, "magnetic_order": "none"}, "run_times": {"this_property": ["Our DFT code, r²SCAN single point with Bader charges (10 atoms, 200 k-points): 16 s on 4 vCPUs (AMD EPYC)."]}}